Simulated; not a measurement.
{"formula": "Sr2CaWO6", "space_group": "P2_1/c", "property": "vacancy", "of": {"defect": "O vacancy", "site": ["O", "4e", 0.3557, 0.0271, 0.2733], "charge": 0}, "method": {"name": "r²SCAN supercell, relaxed in a fixed cell", "program": "dft", "known_error": "In 25 pure metals the vacancy's energy was 0.3 eV from the measured one on average and up to 1.1 eV off, and O's in twelve oxides 0.8 eV and up to 1.9; no alloy or metallic compound was checked, and of magnetic compounds only two oxides, whose O vacancies were 0.3 and 0.9 eV too high."}, "notes": ["It is in a supercell of 80 atoms that repeats every 11.5 Å.", "In the compound the chemical potential of O is at most its element's, and wherever it is lower, the vacancy costs less by as much.", "Only the neutral defect was calculated, though in a crystal with a gap a charged one may cost less.", "An element's sites are numbered in the order in which the structure lists them.", "The values leave out spin–orbit coupling.", "The remaining notes are on the crystal's structure and ground state.", "In a wide-gap oxide of Ti, V, Nb, Ta, Mo or W, the gap in r²SCAN is typically 0 to 15% below the measured edge of absorption, by our tests."], "values": {"formation_energy_with_its_atom_put_in_its_element_eV": 6.44, "the_same_with_no_atom_moved_eV": 6.73, "element_as": "O₂ molecules", "change_of_net_moment_muB": 0.0}, "structure": {"cell": {"a": 5.759, "b": 5.876, "c": 10.026, "beta": 125.22}, "sites": [["Sr", "4e", 0.2391, 0.0426, 0.7485], ["Ca", "2a", 0, 0, 0], ["W", "2d", 0.5, 0, 0.5], ["O", "4e", 0.1918, 0.1874, 0.4602], ["O", "4e", 0.2691, 0.7325, 0.4524], ["O", "4e", 0.3557, 0.0271, 0.2733]], "relaxed_in": "r²SCAN", "starting_structure": "a measured one from the Crystallography Open Database"}, "ground_state": {"method": "r²SCAN", "program": "dft", "energy_above_hull_meV_per_atom": 0, "magnetic_order": "none"}, "notes_on_the_results": {"notes": ["Of the sites that DFT relaxed, the cheapest is O3.", "Relaxing moves the nearest atoms: 1 W by 0.01 Å inwards; 1 Ca by 0.01 Å outwards.", "The crystal's gap in r²SCAN is 3.59 eV, and the vacancy leaves 2.0 electrons in it, about 3.1 eV above the valence band.", "A learned potential (PET-OMat) gave DFT its first guesses, and found no other low minimum by pushing the atoms around this vacancy. Also relaxed: O2, 0.01 eV higher (its largest move is O's 0.29 Å and its highest filled level lies about 3.2 eV above the valence band); O3 from the undistorted crystal, 0.03 eV higher (its largest move is O's 0.25 Å and its highest filled level lies about 3.2 eV above the valence band); O1, 0.04 eV higher (its largest move is O's 0.29 Å and its highest filled level lies about 3.2 eV above the valence band)."]}, "run_times": {"this_property": ["The learned potential PET-OMat, relaxations of a supercell with a vacancy (79 atoms, 3 defect positions): 3.6 min on 16 vCPUs (AMD EPYC).", "r²SCAN relaxation in a fixed cell, 7 runs (6 k-points): from 28 s (80 atoms, 5 steps) to 71 s (79 atoms, 14 steps) on 16 vCPUs (AMD EPYC), summing to 6.2 min.", "r²SCAN single point, 16 runs (79 atoms): from 42 s (16 k-points) to 81 s (6 k-points, spin-polarised) on 16 vCPUs (AMD EPYC), summing to 17 min.", "r²SCAN single point, 5 runs: from 7 s (20 atoms, 24 k-points) to 79 s (79 atoms, 6 k-points) on 4 vCPUs, summing to 3.3 min.", "Together these used 7.4 vCPU-hours.", "Its runs, timed or not, include those on the perfect crystal, but not any shared ones behind its element's energy."]}}